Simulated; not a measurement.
{"step": "I2* → 2 I*", "face": "RhAl(110)", "about": "Part of a network of reactions for the thermal atomic layer deposition of RhAl on itself. The slab was cut from the crystal at rev-vdW-DF2's lattice (a = 2.990 Å), and is 6.4 Å thick, with its lowest 50% of atoms held and Al and Rh outermost. In rev-vdW-DF2 it had the lowest surface energy of 8 endings of 5 low-index faces that aren't polar, each in its smallest cell, at chemical potentials midway between those of the film's equilibria with its two neighbouring solids. In rev-vdW-DF2's tests of this slab with Cl, CO and an adatom, a finer k-mesh than the energies' moved an energy of adsorption by up to 0.04 eV (2.3%), a wider cell (where the site was the same) by 0.009 eV (0.5%), and more held layers by 0.06 eV (3.7%), where the percentages are of those energies' mean size.", "method": "Plane-wave PAW DFT in our DFT code. rev-vdW-DF2 made the structures and vibrations, from starts that learned potentials proposed, and r²SCAN+rVV10, optB88-vdW and RPBE are single points on those structures. optB88-vdW is close kin to rev-vdW-DF2, so their agreement shows little, and RPBE has no dispersion, so it binds large fragments too weakly. A star marks what is adsorbed. Each fragment is alone in its cell on a clean face, where a film that grows is crowded and rough. Energies are electronic, with no zero-point energy unless they say so. The slab is Al32Rh32, with its lowest 32 atoms held, in a cell of 1.01 nm² by 25 Å, with a dipole correction. Its k-mesh is 2×2 shifted for structures and 3×3 for energies, which are extrapolated from a Gaussian smearing of 0.2 eV. Each energy had a search for lower electronic states. rev-vdW-DF2's also tested for a magnet, and the other methods have spin only where it found one. Wavenumbers are with the slab held still, so by the reduced mass the stretch of a bond to one of its atoms is too low, by up to about half where that atom is much the lighter. Reactants and products are each at their lowest found, and apart, from runs that aren't among those timed here. Free molecules and solids were relaxed in rev-vdW-DF2 too, in cells and meshes of their own, and each method has one cutoff for them and the slab. Atoms count as bonded within 1.22 times the sum of their covalent radii plus 0.1 Å, and hollows of different stacking aren't told apart.", "search": "The learned potential PET-MAD began 18 scans and 40 guesses with the bonds half made, and refined the lowest, which it also tried at 24 other places. Another learned potential climbed from 32 copies of the lowest tops. DFT tried 3 of the lowest paths, and a lower one may exist. Moves between sites and conformers are taken to be faster than the step. One calculator jumped between all these structures, which is the likely cause of any warning on its trajectory's energy.", "known_errors": ["Against 15 barriers of small molecules on Ru, Rh, Ir and NiAl, derived from measurements (three are those of functionals that match molecular beams, one of them RPBE), the mean absolute error was 0.41 eV (46% of the mean size) in rev-vdW-DF2, 0.50 (55%) in r²SCAN+rVV10, 0.35 (39%) in optB88-vdW and 0.16 (18%) in RPBE. On average rev-vdW-DF2 put the 7 from the gas 0.56 eV (77%) too low, the 5 splittings on the surface 0.29 eV (31%) too low and the 3 recombinations 0.28 eV (22%) too high. In rev-vdW-DF2, 29 differences between them of over 0.2 eV (0.87 on average) were 58% off, and 86% had the right sign. So rev-vdW-DF2 missed our pass mark (0.2 eV and 25%, with differences under 50% off and 85% right in sign). RPBE met it. Trends between faces are barely tested. No measured case had a halogen, a precursor or a large ligand, or was on Mo or a silicide.", "A random 162 steps were searched again on PET-MAD alone, about three times as hard and from another seed. In rev-vdW-DF2 its top was over 0.1 eV lower (about 14% of a typical barrier) in 24, and that much higher in 11. Only 10 of the lower ones were converged saddles that lead to the products, and those were at most 0.5 eV lower.", "As a test of the program alone, VASP made r²SCAN+rVV10 single points on the same structures for 1099 steps of smaller fragments without spin. Its barriers differed from our DFT code's by a mean 0.004 eV (0.6% of their mean size), and by at most 0.03."], "outcome": "On the lowest proposed path DFT found no saddle, and its start relaxed straight to the products. The top is no stationary point: DFT relaxed it with its reacting coordinates held where PET-MAD's path was highest, and with springs on any other bond within the adsorbate that was about to part. Its distances from the slab were held too, as a first relaxation slid away from that point or was otherwise unsound.", "top_above_the_free_molecule_eV": {"rev-vdW-DF2": -1.55, "r²SCAN+rVV10": -1.68, "optB88-vdW": -1.55, "RPBE": -0.94, "range": "0.74 eV, 52% of their mean size (0.13 eV without RPBE)", "signs": "agree"}, "rates": {"about": "By transition-state theory, at kT/h over the highest in free energy of the top and the two sides, with no tunnelling, diffusion or count of equivalent paths. Where two fragments meet, a constant is per site, and is to be multiplied by both coverages. The adsorbate's atoms vibrate harmonically on a rigid slab, with imaginary modes and those under 50 cm⁻¹ raised to that, which understates the entropy of what is loosely bound.", "°C": [200, 300, 400], "backward": {"rev-vdW-DF2_zero_point_change_to_the_top_eV": -0.01, "rev-vdW-DF2_prefactor_over_the_top_at_300_°C_per_s": "2.5e+12", "log10_rate_constant_per_s": {"rev-vdW-DF2": [-13.8, -9.3, -6.0], "r²SCAN+rVV10": [-17.3, -12.1, -8.4], "optB88-vdW": [-12.9, -8.5, -5.4], "RPBE": [-10.3, -6.3, -3.5], "range": [7.0, 5.8, 4.9], "range_without_RPBE": [4.4, 3.6, 3.0]}}}, "in_rev-vdW-DF2": {"apart": {"I*": "I to 1 Al and 2 Rh"}, "along_the_path": {"top": {"eV_against_the_top_on_the_structures_mesh": 0.0, "parting_I1–I2_Å": 3.18, "bonded": "I to 1 Al and 2 Rh"}, "after": {"eV_against_the_top_on_the_structures_mesh": -2.37, "parting_I1–I2_Å": 4.27, "bonded": "I to 1 Al and 2 Rh (×2)"}}, "at_the_top": {"bonds_to_the_slab_Å": {"I2–Rh(s)": [2.76, 2.78], "I2–Al(s)": [2.89]}, "own_bonds_Å": {"I1–I2": 3.18}, "bader_charge_e": -0.44, "bader_charges_e": {"I1": -0.3, "I2": -0.14}, "work_function_eV": {"clean": 5.05, "with_it": 6.11}, "d_band_centre_of_the_bonded_atoms_when_clean_eV": -1.61, "largest_move_of_a_slab_atom_Å": 0.09, "wavenumbers_cm-1": "15i 9i 17 62 70 120", "structure_Å": "I1 0.00 0.00 4.78; I2 -1.20 1.41 2.19; Al(s) 0.32 0.37 -0.03; Rh(s) -0.65 2.84 -0.13; Rh(s) -2.35 0.46 -0.13"}}, "notes": ["I2* has no energy, as it relaxed to 2 I*.", "No barrier was sought between the gas and its adsorbed state."], "run_times": ["a search for a fragment's poses with the learned potential PET-MAD (66 atoms): 167 s on 16 vCPUs (AMD EPYC).", "a search for a step's saddles with the learned potential PET-MAD (66 atoms): 822 s on 16 vCPUs (Intel Xeon).", "rev-vdW-DF2 search for a saddle and its ends in our DFT code, with the learned potential PET-MAD choosing the steps, 2 runs (66 atoms): 502 to 941 s each on 16 vCPUs (AMD EPYC).", "rev-vdW-DF2 relaxation of a slab in our DFT code (64 atoms): 21 s on 16 vCPUs (AMD EPYC).", "rev-vdW-DF2 single point on a slab in our DFT code, with a search for lower electronic states, 3 runs (64 to 66 atoms): 12 to 651 s each on 16 vCPUs (AMD EPYC, Intel Xeon).", "r²SCAN+rVV10 single point on a slab in our DFT code, with a search for lower electronic states, 2 runs (64 to 66 atoms): 72 to 108 s each on 16 vCPUs (AMD EPYC).", "optB88-vdW single point on a slab in our DFT code, with a search for lower electronic states, 2 runs (64 to 66 atoms): 21 to 51 s each on 16 vCPUs (AMD EPYC, Intel Xeon).", "RPBE single point on a slab in our DFT code, with a search for lower electronic states, 2 runs (64 to 66 atoms): 18 to 97 s each on 16 vCPUs (AMD EPYC, Intel Xeon).", "searches for saddles and their ends with a learned potential, and not DFT (66 atoms): 65 s on one shared H100.", "rev-vdW-DF2 relaxation of a held top in our DFT code, with the learned potential PET-MAD choosing the steps, 2 runs (66 atoms): 146 to 510 s each on 16 vCPUs (Intel Xeon).", "rev-vdW-DF2 force constants of an adsorbate by finite differences in our DFT code (66 atoms): 325 s on 16 vCPUs (Intel Xeon)."]}